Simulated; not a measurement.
{"formula": "LiLa2AgO2Se2", "space_group": "P-4m2", "property": "band gap", "method": {"name": "HSE06, without phonons or spin–orbit coupling, but for the values that name the coupling", "program": "dft", "known_error": "In our tests on 80 compounds of Cu or Ag, HSE06 missed the measured gap by 0.35 eV on average, and was usually too narrow."}, "structure": {"cell": {"a": 4.12, "c": 9.234}, "sites": [["Li", "1a", 0, 0, 0], ["Ag", "1b", 0.5, 0.5, 0], ["La", "2g", 0, 0.5, 0.3692], ["O", "1c", 0.5, 0.5, 0.5], ["O", "1d", 0, 0, 0.5], ["Se", "2g", 0, 0.5, 0.8162]], "relaxed_in": "r²SCAN", "starting_structure": "a calculated one from the Open Quantum Materials Database"}, "values": {"band_gap_eV": 2.97, "gap_type": "direct", "valence_top_at": "Γ", "conduction_bottom_at": "Γ", "least_direct_gap_eV": 2.97, "band_gap_with_spin_orbit_eV": 2.88}, "ground_state": {"method": "r²SCAN", "program": "dft", "energy_above_hull_meV_per_atom": 2, "band_gap_eV": 2.5, "magnetic_order": "none"}, "notes_on_the_results": {"notes": ["The gap with spin–orbit coupling is HSE06's, less the 0.09 eV that the coupling takes from the gap in r²SCAN on this structure."]}, "run_times": {"this_property": ["HSE06 single point with band energies (8 atoms, 64 k-points, bands at 1 k-point): 19 s on 16 vCPUs (AMD EPYC).", "r²SCAN+SOC single point with band energies (8 atoms, 64 k-points, with a search for the band edges over many further k-points): 15 s on 16 vCPUs (AMD EPYC).", "Together these used 9.1 vCPU-minutes.", "Of these, the runs added for a study of the band edges with spin–orbit coupling (methods run: r²SCAN+SOC) used 4.0 vCPU-minutes.", "A calculation may also rest on runs that weren't added for it."]}}